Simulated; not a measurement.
{"formula": "PtSiSb", "space_group": "Pbca", "property": "dielectric response", "method": {"name": "r²SCAN perturbation theory, at 0 K", "program": "dft"}, "notes": ["The indices and the reflectance, at normal incidence, hold well below the gap and above the vibrations, and the polarisability is by Clausius and Mossotti's relation. A single permittivity is a mean over directions, and the single index and the reflectance follow from the mean electronic permittivity. The principal indices are listed lowest first, and the birefringence is their spread.", "Tensors have x along a and y in the plane of a and b, and a Born tensor is that of the atom at its site's listed position, with a row for each direction of the field.", "The listed frequencies are harmonic, at Γ and transverse, with each degenerate set given once. Stability away from Γ wasn't calculated.", "The values leave out spin–orbit coupling."], "caution": "Some of these results are doubtful; see the notes after them.", "structure": {"cell": {"a": 6.358, "b": 6.375, "c": 11.552}, "sites": [["Pt", "8c", 0.0114, 0.1188, 0.1064], ["Si", "8c", 0.1449, 0.7344, 0.5739], ["Sb", "8c", 0.1161, 0.0066, 0.3271]], "relaxed_in": "r²SCAN", "starting_structure": "a measured one from the Crystallography Open Database"}, "values": {"static_permittivity": 33.5, "electronic_permittivity": 26.2, "ionic_permittivity": 7.35, "refractive_index": 5.11, "principal_refractive_indices": [4.894, 5.107, 5.333], "birefringence": 0.439, "reflectance_below_the_gap": 0.453, "electronic_polarisability_Å3_per_formula_unit": 12.5, "static_permittivity_tensor": [[35.0, 0, 0], [0, 31.1, 0], [0, 0, 34.5]], "electronic_permittivity_tensor": [[28.4, 0, 0], [0, 24.0, 0], [0, 0, 26.1]], "born_charges_e": [{"site": "Pt", "mean": -4.69, "tensor": [[-4.42, 0.15, -0.12], [0.25, -4.64, -0.7], [-0.44, -0.38, -5.01]]}, {"site": "Si", "mean": 2.86, "tensor": [[2.23, -0.32, -0.54], [-0.61, 2.97, -0.13], [-0.52, 0.01, 3.39]]}, {"site": "Sb", "mean": 1.83, "tensor": [[2.19, -0.07, 0.08], [0.39, 1.67, -0.65], [-0.09, -0.68, 1.62]]}], "infrared_active_frequencies_cm-1": [54, 101, 107, 117, 118, 126, 134, 151, 151, 158, 160, 166, 169, 176, 179, 278, 286, 293, 332, 338, 343, 384, 386, 392], "permittivity_that_each_adds": [0.01, 0.09, 0.06, 0.02, 0.33, 0.05, 0.45, 0.38, 0.3, 0.78, 0.64, 0.72, 0.02, 0.44, 0.27, 0.01, 0.9, 0.85, 0.34, 0.23, 0.1, 0.1, 0.13, 0.12], "other_optical_frequencies_cm-1": [64, 67, 73, 76, 84, 97, 99, 108, 113, 114, 116, 122, 124, 126, 130, 135, 138, 147, 154, 157, 157, 163, 164, 170, 170, 172, 176, 185, 186, 187, 254, 259, 267, 269, 270, 332, 333, 339, 343, 349, 381, 382, 383, 432, 435], "highest_polar_longitudinal_frequency_cm-1": 395}, "ground_state": {"method": "r²SCAN", "program": "dft", "energy_above_hull_meV_per_atom": 0, "magnetic_order": "none"}, "notes_on_the_results": {"notes": ["The k-mesh may be coarse for the vibrations. It wasn't refined further, since a small error in their forces would change the static permittivity by under 4%.", "The least direct gap is only 0.39 eV in r²SCAN, whose gaps are usually too narrow, so the electronic permittivity and the figures that grow with it may be too large. In our tests r²SCAN's ε∞ was 7% above measurement in GaAs, but 29% in Cu₂O, whose band edge has d states.", "Of the 7.35 that the ions add to the mean permittivity, 0.90 comes from the vibration at 286 cm⁻¹ (kinetic energy 90% Si), 0.85 from that at 293 cm⁻¹ (91% Si) and 0.78 from that at 158 cm⁻¹ (71% Sb and 27% Pt). The lowest vibration that adds 0.1 or more is at 118 cm⁻¹ (74% Pt and 22% Sb), and adds 0.33. The polar vibrations' mean frequency, weighted by what each adds and taken over inverse squares, is 178 cm⁻¹.", "The lowest optical vibration's kinetic energy is 60% Pt and 31% Sb, and the highest one's 97% Si.", "With so narrow a gap the electronic permittivity can be far off.", "The structure's symmetry forbids piezoelectricity.", "The remaining notes are on the crystal's structure and ground state.", "The ground state's band edges weren't searched for again with spin–orbit coupling, so its gap with that may be too wide.", "Without spin–orbit coupling, a narrow gap in r²SCAN of a compound of Sb, Te, Hg or Tl can be too wide as well as too narrow."], "on_the_method": {"known_error": "In our tests against measurements, in r²SCAN, electronic permittivities over 5, in transition metals' compounds, were typically 16% too high (12 crystals), and static ones from 20 to 40 were 16% off (20, mostly measured at room temperature)."}}, "run_times": {"this_property": ["r²SCAN DFPT Γ-point phonons, permittivity and Born charges with their ground state (24 atoms, 90 k-points, further k-points of its own for the field's response): 6.3 min on 16 vCPUs (Intel Xeon)."]}}